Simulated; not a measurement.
{"formula": "TlAg2IF2", "space_group": "P2_1/m", "property": "orbital make-up of the electronic states", "method": {"name": "r²SCAN, with Löwdin's projections of the states", "program": "our DFT code", "known_error": "In our tests on 61 crystals, our DFT code and VASP agreed within 0.05 eV on a centre and 1 point on a share nine times in ten, but another choice of orbitals often changes a share by 10 to 60% of itself, and typically moves a centre by 0.1 eV, or by 0.3 for an early metal's d and 0.7 for a metal's p."}, "notes": ["Our DFT code projects the states on free atoms' orbitals, made orthogonal by Löwdin's method, and our own script averages over energy, so counts and shares are approximate.", "A shell's centre is the mean energy of the middle 80% of its filled states, over all its element's atoms, and its marks are the means around their 10% and 90% points. Its count includes its share of the bonds, so a formally empty shell has one too.", "What a shell has below the lowest energy that is counted, as in the 2s bands of N, O and F, is left out, so its count can be short.", "Energies are from the valence-band top, and states are counted down to −12 eV, or −17 for Tl 6s. A shell may have gaps between its marks, so its centre is a mean and needn't be a level. Weight in a distant band can pull a mark far out, and the centre too.", "The shares of the highest filled and the lowest empty state are means over any states that are degenerate with them. Those within 0.3 eV can differ, since a flatter band nearby can outweigh that state.", "These states are calculated without spin–orbit coupling, which would split I 5p and Tl 6p.", "The remaining notes are on the crystal's structure and ground state.", "r²SCAN puts Cu's and Ag's filled d levels too high, so such a compound's gap is typically 1 to 2 eV too narrow, and can close."], "caution": "Some of these results are doubtful; see the notes after them.", "structure": {"cell": {"a": 5.894, "b": 5.668, "c": 8.294, "beta": 105.22}, "sites": [["Tl", "2e", 0.1904, 0.25, 0.4265], ["Ag", "2e", 0.1983, 0.25, 0.8975], ["Ag", "2e", 0.5104, 0.25, 0.2268], ["I", "2e", 0.7153, 0.25, 0.917], ["F", "4f", 0.162, -0.0011, 0.6581]], "relaxed_in": "r²SCAN", "starting_structure": "a calculated one from the Alexandria database"}, "values": {"filled_shells": {"Tl 6s": {"electrons_per_atom": 1.7, "centre_eV": -3.76, "lower_mark_eV": -6.2, "upper_mark_eV": -0.7}, "Tl 6p": {"electrons_per_atom": 0.7, "centre_eV": -3.28, "lower_mark_eV": -4.9, "upper_mark_eV": -1.1}, "Ag 4d": {"electrons_per_atom": 9.9, "centre_eV": -2.83, "lower_mark_eV": -4.3, "upper_mark_eV": -1.5}, "I 5p": {"electrons_per_atom": 5.4, "centre_eV": -2.61, "lower_mark_eV": -4.6, "upper_mark_eV": -0.6}, "F 2p": {"electrons_per_atom": 5.7, "centre_eV": -3.91, "lower_mark_eV": -5.5, "upper_mark_eV": -1.9}}, "shares_within_0.3_eV_of_the_valence_band_top_percent": {"I 5p": 50, "Ag 4d": 31, "Tl 6s": 8, "F 2p": 7, "Tl 6p": 1, "the rest": 2}, "shares_within_0.3_eV_of_the_conduction_band_bottom_percent": {"Tl 6p": 6, "Tl 6s": 4, "F 2p": 4, "Ag 4d": 3, "I 5p": 3, "the rest": 79}, "shares_of_the_highest_filled_state_percent": {"I 5p": 52, "Ag 4d": 31, "Tl 6s": 8, "F 2p": 7, "Tl 6p": 1, "the rest": 1}, "shares_of_the_lowest_empty_state_percent": {"Tl 6p": 7, "F 2p": 3, "Ag 4d": 3, "Tl 6s": 3, "the rest": 83}}, "ground_state": {"method": "r²SCAN", "program": "our DFT code", "energy_above_hull_meV_per_atom": 28, "magnetic_order": "none"}, "notes_on_the_results": {"notes": ["The rest of the states lies in shells that aren't named, such as most elements' outer s, or in no orbital, as between the atoms. At the conduction-band bottom it is so large that the named shells are a poor description. Most metals' empty p shells aren't projected on, so their neighbours' counts and shares take in part of that weight."]}, "run_times": {"this_property": ["Our DFT code, r²SCAN single point with density of states (12 atoms, 75 k-points, 700-point k-mesh for the density of states): 15 s on 16 vCPUs (AMD EPYC)."]}}